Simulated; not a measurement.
{"formula": "CsCr2TiO8", "space_group": "C2/m", "property": "magnetic ordering temperature, exchange couplings and magnons", "method": {"name": "r²SCAN linear response, with a classical Monte Carlo", "program": "The DFT code and UppASD 6.0.2"}, "notes": ["These values belong to the calculated collinear order, which may well not be the real one, and another order would have others.", "The spins are turned slightly, with all the electrons free to relax, and the energy is mapped on E = −Σ J e·e over pairs of unit vectors, so a positive J favours parallel spins.", "The response leaves out the U with which the crystal was relaxed.", "The Curie–Weiss temperature is much rougher than an ordering temperature, and can have the wrong sign where couplings compete.", "A coupling's neighbours are the number of such pairs that an atom of its first site has, on average.", "The remaining notes are on the crystal's structure and ground state.", "r²SCAN+U can choose the wrong magnetic order, or give one to a crystal that really has none."], "caution": "Some of these results are doubtful; see the notes after them.", "structure": {"cell": {"a": 9.035, "b": 5.504, "c": 8.447, "beta": 94.37}, "sites": [["Cs", "2a", 0, 0, 0], ["Cr", "4i", 0.3635, 0, 0.6945], ["Ti", "2c", 0, 0, 0.5], ["O", "4i", 0.2082, 0, 0.5748], ["O", "4i", 0.3262, 0, 0.8769], ["O", "8j", 0.0387, 0.2488, 0.3423]], "relaxed_in": "r²SCAN+U (U = 1 eV on Cr and 1.4 eV on Ti)", "starting_structure": "a calculated one from the Alexandria database"}, "values": {"curie_temperature_K": 100, "mean_field_temperature_K": 225, "curie_weiss_temperature_K": 225, "model_keeps_the_order": true, "magnon_bandwidth_meV": 358, "spin_wave_stiffness_meV_Å2": 175, "exchange_stiffness_pJ_per_m": 0.33, "mean_spins_with_what_they_induce_μB": {"Cr": 0.5}, "chief_couplings": [{"pair": "Cr–Cr", "distance_Å": 4.26, "neighbours": 1, "J_meV": -0.8}, {"pair": "Cr–Cr", "distance_Å": 4.64, "neighbours": 2, "J_meV": 14.9}, {"pair": "Cr–Cr", "distance_Å": 5.29, "neighbours": 4, "J_meV": 4.6}, {"pair": "Cr–Cr", "distance_Å": 5.5, "neighbours": 2, "J_meV": -0.34}, {"pair": "Cr–Cr", "distance_Å": 6.96, "neighbours": 2, "J_meV": 4.2}, {"pair": "Cr–Cr", "distance_Å": 7.12, "neighbours": 1, "J_meV": 10.4}, {"pair": "Cr–Cr", "distance_Å": 13.1, "neighbours": 2, "J_meV": -0.08}, {"pair": "Cr–Cr", "distance_Å": 13.1, "neighbours": 4, "J_meV": 0.0}]}, "ground_state": {"method": "r²SCAN+U", "program": "dft", "energy_above_hull_meV_per_atom": 55, "magnetic_order": "ferromagnetic", "kind_of_order_is_decided_in_this_method": false}, "notes_on_the_results": {"notes": ["An oxide or a halide without a gap is often a false metal, whose couplings can be far from the real crystal's.", "In this calculation it is a metal. The moment on Ti (0.25 μB) counts as induced, and not as a spin. Induced moments are by Hirshfeld's partitioning.", "All of one atom's couplings add up to: Cr +58.1 meV. The model fades them out between 12 and 24 Å, and each sum is of the faded ones, though the chief couplings are given whole.", "In the model this order is stable against every small turn, so no spiral, canting or other order lies lower.", "In one direction its order has next to no stiffness, since its layers or chains are hardly coupled or since couplings cancel, and a lone layer or chain of such spins never quite orders. So the Monte Carlo's figure is only an estimate: the temperature at which the order spreads across the finite sample that was simulated, or across one of its layers. Whether and where the real crystal orders would depend on its anisotropy and on quantum fluctuations, which are left out.", "The magnons are from linear spin-wave theory without anisotropy. Their stiffness is the geometric mean of three principal values that run from 16 to 660 meV Å². The higher magnons would be broadened by the electrons' spin flips. The model holds these small moments at a fixed size, so its magnons may be far off.", "The response is on a k-mesh of 500 points, with a smearing of 0.1 eV.", "Moments this small change their size as they turn, which the model leaves out, so the temperatures may be wrong by a factor of two or more.", "A metal's distant couplings converge slowly. In our test on 142 metals of up to 16 atoms, by the force theorem, a k-mesh 1.5 times as fine, with the couplings faded out by 36 Å, changed the mean-field temperature by a median 1%. It changed those stiffnesses and magnon speeds that we would give as values by a median 3%, and one in ten by over 14%, and it reversed the order's stability against small turns in 9 of the metals.", "The remaining notes are on the crystal's structure and ground state.", "The magnetic order is undecided, since the lowest states are too close to rank with confidence.", "The ground state's Fermi level lies about 0.5 eV above a gap of about 1.7 eV, with 1 electron between them for every 12 atoms.", "The crystal comes out as a metal with its U, which suits insulators: a U favours moments, and an order of charges or orbitals that would open a gap can be missed."]}, "run_times": {"this_property": ["r²SCAN single point (12 atoms, 75 k-points, spin-polarised, light settings): 36 s on 4 vCPUs (Intel Xeon).", "r²SCAN single point with exchange couplings (12 atoms, 500 k-points, spin-polarised): 6.5 min on 8 vCPUs (Intel Xeon).", "UppASD, classical Heisenberg Monte Carlo temperature scan with the model's ground state and spin waves (2 spins and 554 couplings per cell, supercells of some thousands of spins): 4.3 min on 2 vCPUs (AMD EPYC).", "Together these used 63 vCPU-minutes."]}}